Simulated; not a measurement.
{"formula": "CuMg2InSe4", "space_group": "Cm", "property": "Seebeck coefficient against doping and temperature", "of": {"carriers": "electrons"}, "method": {"name": "Boltzmann equation at a constant relaxation time, on r²SCAN's bands with spin–orbit coupling and without rVV10", "program": "The DFT code and BoltzTraP2 26.3.1", "known_error": "In our tests on 18 doped crystals with gaps under 1 eV in r²SCAN, it missed 76 measured coefficients by 24 μV/K in the median, and nine in ten by under 100."}, "notes": ["BoltzTraP2 interpolated the bands from 465 k-points that symmetry leaves distinct, and misses further points near the edges by about 1 meV.", "The undoped values hang on the gap, and the coefficient above all on the assumption that electrons and holes have the same relaxation time. At 300 K they hold only for a perfect crystal, since a real one's defects can outnumber so few carriers.", "Each mass is that of one parabolic band with as many electrons and the same conductivity or Seebeck coefficient. Those are of the electrons alone, and count the undoped crystal's own among them.", "The values without an axis are for grains of all orientations side by side. In so low a symmetry the axes are the conductivity's principal ones, which are found anew at each doping and temperature.", "While one sign of carrier conducts, the coefficient depends on how the relaxation time changes with energy, and not on its length. The second set of values has scattering in proportion to the density of states, which in doped crystals missed measurements by more, nearly always falling short, and sometimes had the wrong sign.", "Doping only moves the Fermi level in the static crystal's bands, which is crude at 10²¹ per cm³. Phonon drag and polarons are left out, and whether the crystal can be so doped or so heated isn't calculated.", "The remaining notes are on the crystal's structure and ground state.", "r²SCAN+rVV10 puts Cu's and Ag's filled d levels too high, so such a compound's gap is typically 0.6 to 1.1 eV too narrow, and can close."], "caution": "Some of these results are doubtful; see the notes after them.", "structure": {"cell": {"a": 15.263, "b": 4.158, "c": 7.186, "beta": 118.16}, "sites": [["Cu", "2a", 0, 0, 0], ["Mg", "2a", 0.247, 0, 0.587], ["Mg", "2a", 0.743, 0, 0.0988], ["In", "2a", 0.4896, 0, 0.5177], ["Se", "2a", 0.1809, 0, 0.194], ["Se", "2a", 0.4372, 0, 0.809], ["Se", "2a", 0.6842, 0, 0.6994], ["Se", "2a", 0.9367, 0, 0.2609]], "relaxed_in": "r²SCAN+rVV10", "starting_structure": "a calculated one, made by putting other elements into a structure from the Materials Project or the Crystallography Open Database and relaxing it with the learned potential PET-OMat"}, "values": {"net_doping_per_cm3": [1e+18, 1e+19, 1e+20, 1e+21], "seebeck_coefficient_microvolt_per_K": {"300 K": [-226, -84, -29, null], "600 K": [-172, -148, -58, null], "900 K": [-124, -143, -87, null]}, "seebeck_coefficient_with_scattering_by_density_of_states_microvolt_per_K": {"300 K": [-167, -38, -3, null], "600 K": [-172, -86, -9, null], "900 K": [-127, -102, -19, null]}, "seebeck_coefficient_by_axis_microvolt_per_K": {"best conducting": {"300 K": [-224, -86, -30, null], "600 K": [-102, -154, -60, null], "900 K": [-54, -108, -89, null]}, "second": {"300 K": [-229, -83, -30, null], "600 K": [-227, -144, -61, null], "900 K": [-186, -173, -92, null]}, "third": {"300 K": [-226, -82, -24, null], "600 K": [-228, -147, -49, null], "900 K": [-172, -159, -72, null]}}, "conductivity_over_relaxation_time_1e18_per_ohm_m_s": {"300 K": [0.21, 1.8, 11, null], "600 K": [0.54, 1.6, 10, null], "900 K": [1.7, 2.2, 10, null]}, "conductivity_over_relaxation_time_by_axis_1e18_per_ohm_m_s": {"best conducting": {"300 K": [0.26, 2.1, 14, null], "600 K": [0.7, 2.0, 13, null], "900 K": [2.3, 2.8, 13, null]}, "second": {"300 K": [0.25, 2.1, 13, null], "600 K": [0.61, 2.0, 13, null], "900 K": [1.9, 2.7, 12, null]}, "third": {"300 K": [0.13, 1.0, 5.5, null], "600 K": [0.29, 0.94, 5.3, null], "900 K": [0.86, 1.2, 5.0, null]}}, "undoped_seebeck_coefficient_microvolt_per_K": {"300 K": -292, "600 K": -155, "900 K": -120}, "undoped_seebeck_coefficient_with_scattering_by_density_of_states_microvolt_per_K": {"300 K": -390, "600 K": -187, "900 K": -130}, "undoped_seebeck_coefficient_by_axis_microvolt_per_K": {"best conducting": {"300 K": -146, "600 K": -61, "900 K": -45}, "second": {"300 K": -408, "600 K": -233, "900 K": -187}, "third": {"300 K": -446, "600 K": -237, "900 K": -172}}, "undoped_conductivity_over_relaxation_time_1e18_per_ohm_m_s": {"300 K": 0.016, "600 K": 0.46, "900 K": 1.6}, "undoped_conductivity_over_relaxation_time_by_axis_1e18_per_ohm_m_s": {"best conducting": {"300 K": 0.022, "600 K": 0.63, "900 K": 2.2}, "second": {"300 K": 0.017, "600 K": 0.51, "900 K": 1.8}, "third": {"300 K": 0.0084, "600 K": 0.24, "900 K": 0.83}}, "undoped_carriers_of_each_sign_per_cm3": {"300 K": 6.4e+16, "600 K": 2.3e+18, "900 K": 1e+19}, "fermi_level_above_the_conduction_band_bottom_eV": {"300 K": [0.01, 0.12, 0.4, null], "600 K": [0.0, 0.09, 0.39, null], "900 K": [0.05, 0.09, 0.37, null]}, "conductivity_mass_in_electron_masses": {"300 K": [0.13, 0.16, 0.26, null], "600 K": [0.16, 0.18, 0.27, null], "900 K": [0.2, 0.2, 0.28, null]}, "seebeck_mass_in_electron_masses": {"300 K": [0.12, 0.14, 0.21, null], "600 K": [0.14, 0.15, 0.21, null], "900 K": [0.16, 0.17, 0.22, null]}, "highest_power_factor_over_relaxation_time_1e10_W_per_m_K2_s": {"300 K": 1.3, "600 K": 3.9, "900 K": 7.7}, "doping_at_that_power_factor_per_cm3": {"300 K": 4e+18, "600 K": 2e+19, "900 K": 2e+20}, "seebeck_coefficient_at_that_power_factor_microvolt_per_K": {"300 K": -131, "600 K": -113, "900 K": -70}, "with_a_coefficient_of_at_least_100_microvolt_per_K": {"highest_power_factor_over_relaxation_time_1e10_W_per_m_K2_s": {"900 K": 7.6}, "doping_at_that_power_factor_per_cm3": {"900 K": 7e+19}, "seebeck_coefficient_at_that_power_factor_microvolt_per_K": {"900 K": -101}}, "gap_of_these_bands_eV": 0.26}, "ground_state": {"method": "r²SCAN+rVV10", "program": "dft", "energy_above_hull_meV_per_atom": 45, "magnetic_order": "none"}, "notes_on_the_results": {"notes": ["The undoped crystal's own electrons and holes change the coefficient by 10 μV/K or more up to 10¹⁸ per cm³ at 600 K and up to 10¹⁹ at 900 K, and the second set's often at heavier doping and lower temperature too. Those values hang on the gap, and on giving electrons and holes the same relaxation time. r²SCAN usually makes a gap too narrow. HSE06 gives these bands a gap of 1.02 eV.", "The bands have a gap of 0.26 eV, against a gap of 0.27 eV without spin–orbit coupling.", "Within 0.3 eV of their bottom, the conduction bands have minima at Γ (one valley).", "A null Seebeck coefficient at one doping is where the Fermi level would lie over 0.5 eV beyond the gap, which wasn't calculated.", "The highest power factor is sought among the dopings of 10¹⁷ to 10²¹ per cm³ that give the coefficient the carriers' own sign, and leave the Fermi level within 0.5 eV of the gap. At 900 K it is still rising at one of those limits. At 900 K its coefficient is under 100 μV/K in size, so the carriers' own conduction of heat would leave a poor thermoelectric."]}, "run_times": {"this_property": ["r²SCAN single point, 2 runs (8 atoms): 10 s (48 k-points) and 22 s (192 k-points) on 4 vCPUs (Intel Xeon).", "r²SCAN single point with band energies, 2 runs (8 atoms, 135 k-points): 15 s (bands at 5 k-points) and 36 s (bands at 204 k-points) on 4 vCPUs.", "r²SCAN+SOC single point with band energies, 4 runs (8 atoms, 96 k-points): from 27 s (bands at 35 k-points) to 90 s (bands at 257 k-points) on 16 vCPUs (AMD EPYC), summing to 3.2 min.", "BoltzTraP2, band interpolation and Boltzmann transport (8 atoms, 8 bands, 465 irreducible k-points): 17 s on 4 vCPUs (AMD EPYC).", "BoltzTraP2, band interpolation and search for valleys (8 atoms, 8 bands, 465 irreducible k-points): 17 s on 4 vCPUs (AMD EPYC).", "Together these used 59 vCPU-minutes."]}}